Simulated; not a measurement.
{"formula": "NiS", "space_group": "P6_3/mmc", "property": "the elastic constants, and the bulk, shear and Young's moduli", "method": {"name": "small strains, starting from the crystal as relaxed in r²SCAN", "program": "VASP 6.6.1", "run_in": "r²SCAN", "as_run": ["VASP strained the relaxed crystal, in r²SCAN."], "in_general": "The cell is strained slightly along each independent direction, its atoms are relaxed, and the elastic constants are read from the stresses, in the ground state's own method and magnetic order. The moduli are Hill's means for a dense polycrystal at 0 K. They say how a perfect crystal gives at first, and nothing of when it yields or breaks. Our DFT code, VASP or ABINIT gives the forces and stresses, and our own scripts fit the constants to them. Outside our DFT code they also relax the atoms, and they correct VASP's stress for its cutoff."}, "notes": ["VASP strained the relaxed crystal, in r²SCAN."], "structure": {"cell": {"a": 3.469, "c": 5.401}, "sites": [["Ni", "2a", 0, 0, 0], ["S", "2c", "1/3", "2/3", 0.25]], "relaxed_in": "r²SCAN", "starting_structure": "a measured one from the Crystallography Open Database"}, "values": {"bulk_modulus_in_GPa": 112, "shear_modulus_in_GPa": 51, "Young's_modulus_in_GPa": 133}, "notes_on_the_results": {"notes": ["Elastic constants in GPa (atoms relaxed under strains of about 1%, x along a and y in the plane of a and b): C₁₁ = 192, C₁₂ = 79.4, C₁₃ = 72.2, C₃₃ = 181, C₄₄ = 43.5.", "A polycrystal, by Hill's mean: bulk modulus 112 GPa, shear modulus 50.9 GPa, Young's modulus 133 GPa, Poisson's ratio 0.30."]}, "run_times": {"this_calculation": ["The learned potential PET-OMat, finite-difference Hessian to precondition DFT's relaxation, 5 runs (4 atoms): 1 to 11 s each on 4 vCPUs (AMD EPYC), summing to 25 s.", "VASP, r²SCAN relaxation in a fixed cell for the elastic constants, 5 runs (4 atoms, 1,152 k-points, spin-polarised): from 71 s (1 step) to 14 min (3 steps) on 16 vCPUs, summing to 32 min.", "Together these used 8.6 vCPU-hours."]}}